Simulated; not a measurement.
{"formula": "BS", "space_group": "R3m", "property": "electric field gradients and quadrupole couplings", "method": {"name": "r²SCAN+rVV10", "program": "dft", "known_error": "In our tests on 74 crystals, 83 quadrupole couplings of various elements lay typically 10% from the measured ones, and within 25% four times in five, though small ones can be far off."}, "notes": ["The gradients are for atoms at rest. Vzz is the tensor's principal value of largest size. A coupling is the size of eQVzz/h, for the isotope's tabulated quadrupole moment Q (Stone, IAEA, INDC(NDS)-0833, 2021). A site's number counts its element's sites in the structure's order.", "The remaining notes are on the crystal's structure and ground state.", "The gap in r²SCAN+rVV10 is typically 20 to 30% too narrow, by our tests."], "structure": {"cell": {"a": 3.035, "c": 20.69}, "sites": [["B", "3a", 0, 0, 0], ["B", "3a", 0, 0, 0.0833], ["S", "3a", 0, 0, 0.2925], ["S", "3a", 0, 0, 0.4575]], "relaxed_in": "r²SCAN+rVV10", "starting_structure": "a calculated one from the Alexandria database"}, "values": {"sites": {"B1": {"Vzz_1e21_V_per_m2": -1.76, "asymmetry": 0.0, "Vzz_axis": "along c (towards a neighbouring B)", "isotope": "11B", "quadrupole_coupling_size_MHz": 1.73, "highest_NQR_line_MHz": 0.865}, "B2": {"Vzz_1e21_V_per_m2": -1.77, "asymmetry": 0.0, "Vzz_axis": "along c (towards a neighbouring B)", "isotope": "11B", "quadrupole_coupling_size_MHz": 1.73, "highest_NQR_line_MHz": 0.867}, "S1": {"Vzz_1e21_V_per_m2": -11.7, "asymmetry": 0.0, "isotope": "33S", "quadrupole_coupling_size_MHz": 19.6, "highest_NQR_line_MHz": 9.8}, "S2": {"Vzz_1e21_V_per_m2": -11.6, "asymmetry": 0.0, "isotope": "33S", "quadrupole_coupling_size_MHz": 19.5, "highest_NQR_line_MHz": 9.74}}}, "ground_state": {"method": "r²SCAN+rVV10", "program": "dft", "energy_above_hull_meV_per_atom": 10, "magnetic_order": "none"}, "notes_on_the_results": {"notes": ["By Löwdin's projections, B1's p orbital along the axis of Vzz holds 0.95 electrons, and the two across it 0.71 each on average; B2's p orbital along the axis of Vzz holds 0.95 electrons, and the two across it 0.71 each on average. These counts move charge from anions to cations, so they compare only between sites with like neighbours, and to about 0.03 electron. In our tests such counts followed large changes of a gradient, but not always those of about 10%.", "The remaining notes are on the crystal's structure and ground state.", "The crystal's relaxation began in space group Cm with 4 atoms in the primitive cell, and ended within 0.03 Å of the higher symmetry of space group R3m.", "The crystal lies 10 meV per atom above another structure of this formula, one from our own calculations in space group C2/m."]}, "run_times": {"this_property": ["r²SCAN+rVV10 single point with electric field gradients (4 atoms, 720 k-points): 7 s on 4 vCPUs (AMD EPYC).", "r²SCAN+rVV10 single point (4 atoms, 720 k-points): 9 s on 4 vCPUs (AMD EPYC).", "Together these used 64 vCPU-seconds."]}}